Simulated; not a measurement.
{"formula": "MgHgO2", "space_group": "R-3m", "property": "point defect", "of": {"defect": "Gd on Hg's site"}, "method": {"name": "r²SCAN supercell at one k-point, searched from several starting structures in PBEsol, corrected for its size, and set against HSE06's band edges, with the 4f electrons of Gd held in the core, as many as Gd³⁺ has", "program": "VASP 6.6.1, with our DFT code for the band edges and the permittivity, and pydefect 0.10.1 for the correction", "known_error": "This sort of defect wasn't checked systematically, but donors' levels deeper than 0.1 eV were 0.4 eV from measured ones on average, and anion vacancies' 0.6 eV; any level at which the 4f shell of Gd gains or loses an electron is missing, and so is any charge that needs one; formation energies were 0.5 eV off for Schottky and Frenkel pairs, nearly all in halides, and a like calculation of neutral oxygen vacancies was 0.8 eV off."}, "notes": ["Charges from +1 to −3 were calculated, in a supercell of 64 atoms whose images lie 9.5 Å apart. There, at one mean-value k-point, away from Γ, VASP relaxed 15 defect structures with PBEsol, and then, with r²SCAN, the best at each charge that the defect held. A relaxation stops, often at its first step in the second functional, once it is predicted to gain under 4 meV more in the first or 8 meV in the second, and that gain is counted. One that runs out of steps may have up to 50 meV left. The size correction (after Kumagai and Oba) uses a static permittivity of 7.3 to 9.9 by axis.", "The 4f electrons of Gd are held in the core, so any band edge, level or trapping that they would bring is left out.", "The remaining notes are on the crystal's structure and ground state.", "The gap in r²SCAN is typically 20 to 30% too narrow, by our tests.", "With spin–orbit coupling a gap in r²SCAN is usually too narrow, so it needn't be nearer the real one than the gap without."], "caution": "Some of these results are doubtful; see the notes after them.", "structure": {"cell": {"a": 3.199, "c": 18.042}, "sites": [["Mg", "3a", 0, 0, 0], ["Hg", "3b", 0, 0, 0.5], ["O", "6c", 0, 0, 0.3905]], "relaxed_in": "r²SCAN", "starting_structure": "a calculated one, made by putting other elements into a structure from the Materials Project or the Crystallography Open Database and relaxing it with the learned potential PET-OMat"}, "values": {"host_band_gap_eV": 3.21, "stable_charges": [1, 0], "further_charges_may_be_stable": true, "transition_levels": [{"charges": "+1/0", "above_valence_band_eV": null, "below_conduction_band_eV": null}], "growth_for_these_energies": {"chemical_potentials_from_elements_at_0_K_eV": {"Gd": -8.21, "Hg": 0.0}, "in_equilibrium_with": ["elemental Hg", "solid MgO from the Materials Project", "solid Gd₂HgO₄ from the Materials Project"]}, "unpaired_electrons_outside_4f_shells": {"+1": 0, "0": 1}}, "ground_state": {"method": "r²SCAN", "program": "our DFT code", "energy_above_hull_meV_per_atom": 0, "magnetic_order": "none"}, "notes_on_the_results": {"notes": ["Aligned by the mean electrostatic potential, HSE06's valence-band top lies 0.79 eV below r²SCAN's, and its conduction-band bottom 0.02 eV above r²SCAN's, whose gap is 2.40 eV with the supercell's settings. These values leave out spin–orbit coupling, which narrows the ground state's gap by 0.13 eV. Unless it is said below, a deep level stays put while those edges move, so its depth changes by that edge's shift.", "It isn't known whether the defect can turn negative.", "At a charge of +1, it has 2 O at 2.05 Å, where Hg had 2 O at 1.98 Å, and lies 0.8 Å off the site. At a charge of 0 the defect has the localised electron. 31% of its orbital is on one Gd, with 18% in all on two Hg nearby. The Gd's 5 bonds to O, of 2.04 to 3.24 Å, lengthen by between 0.01 and 0.70 Å. The Gd moves 0.81 Å relative to those neighbours.", "At a charge of −1 it or the atoms near it can rearrange, but the best such structure that was found misses being stable by 0.25 eV where it comes nearest: it has 2 O at 2.10 Å, where Hg had 2 O at 1.98 Å.", "By these energies the crystal can't form from O₂ at 1000 K and 1 bar (−1.10 eV for O), so the growth that needs the least of that gas is taken, whether or not it is the best.", "The following capture's numbers are only for information, and aren't settled, since the energy of one of its two charges isn't. At a charge of 0 the defect can capture a hole from the valence-band top, which frees 2.54 eV. The atoms then move, by 11.2 amu^½ Å in mass-weighted distance, and give 0.31 eV to phonons, so the emission peaks at 2.23 eV. Of that relaxation, 0.17 eV is the correction for the cell's size, mostly for the ions' polarisation beyond it. The motion and its forces are only those within the cell. By the forces that set off that motion, the phonons' mean energy is 50 meV, and so the Huang–Rhys factor is 6.3. That makes the band 0.29 eV wide at half its height in the cold, and 0.34 eV at 300 K. The two states' parabolas cross 4.0 eV up, which is the classical barrier to capture without light. Any error in HSE06's gap passes into these energies.", "At a charge of 0 the electron is loosely trapped. In our tests such ones came out up to 1.1 eV deeper than in HSE06, so that charge's energy and levels aren't settled.", "These numbers aren't settled, and are only for information. With the Fermi level at the valence-band top, the formation energy came out at 5.38 eV at a charge of 0. A localised carrier's energy is from an orbital of the distorted cell without it, and moves with its band edge from r²SCAN to HSE06. Counted from the valence-band top, the runs put the level (+1/0) at 2.54 eV.", "Only the nearest neighbours are listed, so longer bonds may be left out. HSE06 often makes so wide a gap too narrow, by a few tenths of an eV or, in the widest, by over 2 eV, so levels may lie further from one edge or both than is given, and one just inside the true gap may be missed. The edges' error also passes into the formation energies of charged states, and of those with a shallow or localised carrier."]}, "run_times": {"this_property": ["Our DFT code, r²SCAN single point (4 atoms, 196 k-points): 3 s on 4 vCPUs (AMD EPYC 9R45).", "Our DFT code, HSE06 single point with band energies (4 atoms, 196 k-points, bands at 3 k-points): 15 s on 16 vCPUs (Intel Xeon).", "Our DFT code, r²SCAN single point with band energies (4 atoms, 432 k-points, bands at 4 k-points): 4 s on 4 vCPUs (Intel Xeon 6975P-C).", "Our DFT code, r²SCAN DFPT Γ-point phonons, permittivity and Born charges with their ground state (4 atoms, 338 k-points, further k-points of its own for the field's response): 25 s on 4 vCPUs (Intel Xeon 6975P-C).", "pydefect, finite-size charge corrections, 25 runs: 2 to 5 s each on 4 vCPUs (AMD EPYC), summing to 70 s.", "Its runs, timed or not, include those on the perfect crystal, and any on an element, but not those behind its hull of competing phases."]}}